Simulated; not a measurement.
{"formula": "LiTiP2O7", "space_group": "P2_1", "property": "orbital make-up of the electronic states", "method": {"name": "r²SCAN+U (U = 1.4 eV on Ti), with Löwdin's projections of the states", "program": "our DFT code", "known_error": "In our tests on eleven compounds of Cr to Ni, VASP's U, which acts on other orbitals than our DFT code's, gave the d states 1 to 9 points more of the valence edge, in one made the lowest empty state another band's, and moved the d states' centre up by up to 0.4 eV and the anion's p down by up to 0.6 in the five where those were compared, while another choice of orbitals often changes a share by 10 to 60% of itself."}, "notes": ["Our DFT code projects the states on free atoms' orbitals, made orthogonal by Löwdin's method, and our own script averages over energy, so counts and shares are approximate.", "A shell's centre is the mean energy of the middle 80% of its filled states, over all its element's atoms, and its marks are the means around their 10% and 90% points. Its count includes its share of the bonds, so a formally empty shell has one too.", "What a shell has below the lowest energy that is counted, as in the 2s bands of N, O and F, is left out, so its count can be short.", "Energies are from the valence-band top, and states are counted down to −12 eV. A shell may have gaps between its marks, so its centre is a mean and needn't be a level. Weight in a distant band can pull a mark far out, and the centre too.", "The U lowers the filled states of the shell that it acts on and raises the empty ones, so these figures depend on its size.", "The shares of the highest filled and the lowest empty state are means over any states that are degenerate with them. Those within 0.3 eV can differ, since a flatter band nearby can outweigh that state.", "The rest of the states lies in shells that aren't named, such as most elements' outer s, or in no orbital, as between the atoms. Most metals' empty p shells aren't projected on, so their neighbours' counts and shares take in part of that weight.", "The remaining notes are on the crystal's structure and ground state.", "r²SCAN+U can choose the wrong magnetic order, or give one to a crystal that really has none.", "A U can give moments to a compound with one d electron that really has none, as it does the metal SrVO₃, and VO₂, whose ions really pair."], "caution": "The crystal's structure or ground state is in some doubt; see the notes after the results.", "structure": {"cell": {"a": 4.912, "b": 8.226, "c": 7.006, "beta": 108.48}, "sites": [["Li", "2a", 0.1714, 0, 0.1648], ["Ti", "2a", 0.2077, 0.3575, 0.2272], ["P", "2a", 0.2183, 0.068, 0.5818], ["P", "2a", 0.4062, 0.6785, 0.0295], ["O", "2a", 0.039, 0.5259, 0.3524], ["O", "2a", 0.1328, 0.1548, 0.3806], ["O", "2a", 0.1995, 0.8211, 0.9898], ["O", "2a", 0.2493, 0.5166, 0.0093], ["O", "2a", 0.3893, 0.182, 0.0946], ["O", "2a", 0.404, 0.2003, 0.7395], ["O", "2a", 0.4012, 0.9201, 0.5808]], "relaxed_in": "r²SCAN+U (U = 1.4 eV on Ti)", "starting_structure": "a calculated one from the Materials Project"}, "values": {"filled_shells": {"Ti 3d": {"electrons_per_atom": 2.0, "centre_eV": -3.23, "lower_mark_eV": -8.1, "upper_mark_eV": 0.0}, "P 3p": {"electrons_per_atom": 1.0, "centre_eV": -7.42, "lower_mark_eV": -8.8, "upper_mark_eV": -4.8}, "O 2p": {"electrons_per_atom": 4.9, "centre_eV": -5.2, "lower_mark_eV": -8.3, "upper_mark_eV": -3.1}}, "shares_within_0.3_eV_of_the_valence_band_top_percent": {"Ti 3d": 85, "O 2p": 11, "P 3p": 1, "the rest": 3}, "shares_within_0.3_eV_of_the_conduction_band_bottom_percent": {"Ti 3d": 88, "O 2p": 8, "P 3p": 2, "the rest": 2}, "shares_of_the_highest_filled_state_percent": {"Ti 3d": 85, "O 2p": 12, "P 3p": 1, "the rest": 2}, "shares_of_the_lowest_empty_state_percent": {"Ti 3d": 89, "O 2p": 6, "P 3p": 2, "the rest": 3}, "other_spins_edge_below_the_valence_band_top_eV": 2.55, "other_spins_edge_above_the_conduction_band_bottom_eV": 0.65, "top_and_bottom_have_opposite_spins": false}, "ground_state": {"method": "r²SCAN+U", "program": "our DFT code", "energy_above_hull_meV_per_atom": 0, "magnetic_order": "ferromagnetic", "kind_of_order_is_decided_in_this_method": false}, "notes_on_the_results": {"notes": ["The remaining notes are on the crystal's structure and ground state.", "The magnetic order is undecided, since the lowest states are too close to rank with confidence.", "The gap depends on the order: in r²SCAN+U and on the same k-points, another state, with opposed spins and no net moment, has a gap that is 0.12 eV wider.", "The electrons with a U may settle in several states, and this is the lowest that a search found in this cell."]}, "run_times": {"this_property": ["Our DFT code, r²SCAN+U single point with density of states (22 atoms, 72 k-points, 756-point k-mesh for the density of states, spin-polarised): 1.9 min on 16 vCPUs (AMD EPYC)."]}}